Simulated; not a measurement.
{"property": "XPS core-level shifts at a defect", "host": "monoclinic ZrO₂", "formula": "ZrO2", "space_group": "P2_1/c", "defect": "C on a site of O next to an interstitial H", "symbol": "C_O–H_i(+3)", "charge": 3, "series": ["Core-level shifts of C in monoclinic ZrO₂", "Core-level shifts of the host's atoms around a guest on a site of O next to an interstitial H in monoclinic ZrO₂"], "method": "Every value is calculated by DFT, and not measured, in the plane-wave PAW program VASP 6.6.1. The cell has 144 sites, on a lattice from r²SCAN in our DFT code, with one mean-value k-point, a cutoff of 410 eV and the PAW files C, H, O and Zr_sv. The start is the lowest state of this charge in an earlier search of many sites, shapes and spins, in r²SCAN and HSE06. Its relaxation is in the meta-GGA r²SCAN, as a closed shell. That state's bonds, charges and core levels are used to choose at most three atoms, within 5.5 Å of the defect. On that structure, r²SCAN, the screened hybrid HSE06 and the GGA PBEsol give each one's binding energy as the difference of two total energies (ΔSCF), without and with a whole core hole. Its electron leaves the cell, the valence electrons relax, and the atoms and the other core electrons are held. The hole has no spin, and there is no spin–orbit coupling. Such an energy holds a constant of the PAW file, so only its shift is given, from a reference in the same supercell. Our own code aligns each cell with the perfect one by its far atoms' core levels, and takes out the potential of a charged defect's images, as Kumagai and Oba's point charges (Phys. Rev. B 89, 195205) in the crystal's calculated static permittivity. Bader charges are from critic2, with the smooth valence density summed in the whole density's basins, so they can differ from all-electron ones. The warm-ups start from neutral atoms' density, which in a charged cell draws a harmless warning from VASP's mixer (BRMIX).", "definitions": "A positive shift is to a higher binding energy. It's that between two peaks of one sample, with one Fermi level, in the limit of few defects. A defect that moves the Fermi level also moves all the peaks together, which isn't counted. A charged defect's own potential is counted, with no screening by free carriers or by a nearby defect of the other sign. The initial-state part is from the Kohn–Sham core level in the ground state, and the screening part is the rest, which is negative where the electrons screen the hole better than at the reference. The final state is the one that an SCF with a closed shell reached, and there are no satellites, widths or intensities. Few atoms lie beside a dilute defect, so a shift doesn't show that its peak could be seen. A small v is a vacancy.", "lab_check": "This method missed its lab check, whose mark was a mean miss of 25%. On 36 shifts of a host's atom with one or two known bonds changed, r²SCAN's mean miss was 0.63 eV, or 56% of the measured shifts' mean size (59% in HSE06 and 52% in PBEsol). Of the 34 that were measured at 0.3 eV or more, it gave 33 the right sign and 1 almost no shift, but it gave the smaller shift of Si–H in silicon the wrong sign. All are lines of O, C, Si, Ge or As, so no metal's line was checked, and none was measured at a lone defect in a bulk crystal. They are of the same bond at a surface, at an interface or in a film, where its strain, screening and charge differ. Our shift was too large in 13 of the 14 where our defect was charged (mostly O–H), and too small in 15 of the 22 where it was neutral. On 6 shifts between two forms of a guest, mostly in heavily doped or implanted samples, r²SCAN's mean miss was 2.55 eV (89%), with every sign right. Most of that miss is from two shifts in SiO₂ between forms of opposite charge, which it made about 2.5 times too large.", "known_error": "In our tests in r²SCAN, a cell about twice as large moved 35 shifts at 16 charged defects by a mean 0.02 eV (1.5% of their mean size) and at most 0.08, and 12 shifts at 6 neutral ones by a mean 0.04 eV (6%) and at most 0.15, at a deep defect in silicon. A cutoff of 600 eV with harder PAW files for the light elements moved 20 shifts by a mean 0.01 eV (0.7%). Like atoms' core levels in the perfect cells differ by up to 0.04 eV, and mostly by under 0.01, so a shift of under 0.1 eV means little. Searching 61 defects again, with three times the random moves, found a lower state at 7 of their 183 stable charges (4%).", "notes": ["H has no core level."], "lines": [{"line": "C 1s", "atom": "C1", "which": "the defect's own C", "neighbours_in_r²SCAN": "1 H at 1.09 Å, 2 O at 1.44 to 1.46 Å and 3 Zr at 2.24 to 2.77 Å", "Bader_charge_in_r²SCAN_e": 0.49, "against": "the line of C_i(+4) in the same crystal", "note": "With the hole in the reference the lowest empty level lies only 0.03 eV in r²SCAN and 0.03 eV in PBEsol above the highest filled one, at this k-point. So some charge may have fallen towards that hole, or another final state may lie close by, and this shift is less sure.", "shift_eV": {"r²SCAN": -5.21, "HSE06": -5.6, "PBEsol": -4.78}, "agreement_between_methods": "The three methods agree on the sign. They span 0.82 eV, or 16% of their mean size.", "parts_in_r²SCAN_eV": {"initial_state": -4.6, "screening": -0.61}, "alignment_and_images_included_in_r²SCAN_eV": -0.2, "reference_sites_in_r²SCAN": [{"neighbours": "3 O at 1.28 to 1.29 Å and 3 Zr at 2.48 to 2.87 Å", "Bader_charge_e": 2.27}]}, {"line": "Zr 3d", "atom": "Zr6", "which": "the Zr whose bonds the defect changes most, or one of several such, which is on or near a site of its own, 2.2 Å from the nearest part of the defect", "neighbours_in_r²SCAN": "6 O at 2.09 to 2.17 Å and 1 C at 2.24 Å", "Bader_charge_in_r²SCAN_e": 2.53, "against": "the line of Zr in the perfect crystal", "shift_eV": {"r²SCAN": -0.1, "HSE06": -0.12, "PBEsol": -0.08}, "agreement_between_methods": "The three methods don't settle the sign, as at least one is within 0.1 eV of zero. They span 0.04 eV.", "parts_in_r²SCAN_eV": {"initial_state": 0.04, "screening": -0.14}, "alignment_and_images_included_in_r²SCAN_eV": 0.5, "reference_sites_in_r²SCAN": [{"neighbours": "7 O at 2.05 to 2.27 Å", "Bader_charge_e": 2.66}]}, {"line": "O 1s", "atom": "O4", "which": "the O whose bonds the defect changes most, or one of several such, which is on or near a site of its own, 1.5 Å from the nearest part of the defect", "neighbours_in_r²SCAN": "1 C at 1.46 Å and 3 Zr at 2.17 to 2.30 Å", "Bader_charge_in_r²SCAN_e": -1.22, "against": "the line of O on the same kind of site in the perfect crystal", "shift_eV": {"r²SCAN": 2.42, "HSE06": 2.5, "PBEsol": 2.39}, "shift_from_the_mean_line_of_all_its_sites_eV": {"r²SCAN": 2.2, "HSE06": 2.25, "PBEsol": 2.16}, "agreement_between_methods": "The three methods agree on the sign. They span 0.11 eV, or 5% of their mean size.", "parts_in_r²SCAN_eV": {"initial_state": 2.14, "screening": 0.28}, "alignment_and_images_included_in_r²SCAN_eV": 0.5, "reference_sites_in_r²SCAN": [{"share": 0.5, "neighbours": "4 Zr at 2.15 to 2.27 Å", "Bader_charge_e": -1.36, "shift_from_the_mean_eV": 0.22}, {"is_this_atom's": true, "share": 0.5, "neighbours": "3 Zr at 2.05 to 2.16 Å", "Bader_charge_e": -1.3, "shift_from_the_mean_eV": -0.22}]}], "structure_in_r²SCAN": {"shape": "One C lies between the sites, with 1 H at 1.09 Å, 2 O at 1.44 to 1.46 Å and 3 Zr at 2.24 to 2.77 Å. One H lies between the sites, with 1 C at 1.09 Å and 4 O at 1.98 to 2.34 Å. A 3-fold site of O is empty, 2.12 Å from the C and 2.02 Å from the H. Those two atoms are 1.09 Å apart. The empty site of O is of kind 2 of 2, which has 3 Zr at 2.05 to 2.16 Å in the perfect crystal.", "largest_force_eV_per_Å": 0.03, "triplet_above_the_closed_shell_at_this_structure_and_k_point_eV": 3.1, "nearest_and_most_shifted_atoms": {"columns": "atom, x, y and z (Å from the defect's middle), Bader charge (e), and initial-state shift (eV; C 1s, O 1s and Zr 3d) from its own site in the perfect crystal, or for one of the defect's own atoms from its reference", "rows": ["C1 0.135 -0.882 0.104 +0.49 -4.60", "H2 -0.767 -0.278 0.053 +0.00 –", "O3 -0.046 -1.866 1.144 -1.25 +2.07", "O4 0.230 -1.610 -1.154 -1.22 +2.14", "O5 -2.261 0.773 0.814 -1.36 +0.51", "Zr6 2.069 -0.470 -0.952 +2.53 +0.04", "Zr7 1.426 1.876 1.878 +2.63 +0.57", "Zr8 -1.302 2.362 -0.484 +2.61 +0.62", "O9 -1.753 0.769 -1.792 -1.35 +0.66", "O10 2.775 0.733 0.715 -1.37 +0.82", "Zr11 -1.596 -0.707 2.255 +2.67 +0.71", "O12 -0.300 2.845 1.296 -1.32 +0.69", "O13 0.969 0.472 -2.488 -1.32 +0.74", "O14 -2.604 -1.857 0.591 -1.36 +0.61", "Zr15 -1.200 -3.117 -0.468 +2.66 +0.78", "O16 2.612 -1.905 0.506 -1.34 +0.49", "Zr17 -0.670 -0.759 -3.096 +2.67 +0.73", "O18 -2.710 3.439 0.528 -1.32 +0.73"]}, "references": {"C_i(+4)": "One C lies between the sites, with 3 O at 1.28 to 1.29 Å and 3 Zr at 2.48 to 2.87 Å."}, "primitive_cell_Å": ["5.1534 0.0000 -0.0098", "0.0000 5.2249 0.0000", "-0.8617 0.0000 5.2606"], "supercell_matrix": [[-1, -2, -1], [1, -2, 1], [-2, 1, 1]], "nearest_image_Å": 12.5}, "run_times": ["r²SCAN relaxation in VASP, with core levels and a triplet's single point, 2 runs (145 atoms): 816 to 1,037 s each on 16 vCPUs (AMD EPYC).", "r²SCAN relaxation of the perfect cell in VASP, with core levels and Bader charges (144 atoms): 405 s on 16 vCPUs (AMD EPYC).", "r²SCAN single point in VASP, and its Bader charges in critic2, 3 runs (144 to 145 atoms): 185 to 344 s each on 16 vCPUs (AMD EPYC).", "r²SCAN single points without a core hole and with each, in VASP, from a semilocal warm-up, 4 runs (144 to 145 atoms): 577 to 807 s each on 16 vCPUs (AMD EPYC, Intel Xeon).", "HSE06 single point without a core hole, in VASP, from a semilocal warm-up, 3 runs (144 to 145 atoms): 1,351 to 1,571 s each on 16 vCPUs (AMD EPYC).", "HSE06 single point with a core hole, in VASP, from a semilocal warm-up, 7 runs (144 to 145 atoms): 909 to 1,860 s each on 16 vCPUs (AMD EPYC, Intel Xeon).", "PBEsol single points without a core hole and with each, in VASP, from a semilocal warm-up, 4 runs (144 to 145 atoms): 239 to 523 s each on 16 vCPUs (AMD EPYC).", "PBEsol single point without a core hole, in VASP, from a semilocal warm-up (144 atoms): 140 s on 16 vCPUs (AMD EPYC)."]}